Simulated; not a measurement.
{"formula": "Y2Ir4Ge3Si", "space_group": "P-4m2", "property": "plasma frequency and Fermi velocity", "method": {"name": "r²SCAN", "program": "The DFT code and BoltzTraP2 26.3.1", "known_error": "In our tests on 28 metals, its plasma frequencies missed the measured ones by 13% in the median and were mostly too high, most of all in the magnets Fe and FeSn, at 1.7 and 2.6 times the measured."}, "notes": ["BoltzTraP2 interpolated the bands from 126 irreducible k-points. The sums over the Fermi surface are at 300 K, without spin–orbit coupling. The plasma frequency is Drude's, unscreened. All electrons are taken to have one mean free path λ, which isn't calculated. Correlations that make electrons heavier are left out."], "structure": {"cell": {"a": 4.175, "c": 10.013}, "sites": [["Y", "2g", 0, 0.5, 0.2549], ["Ir", "1a", 0, 0, 0], ["Ir", "1b", 0.5, 0.5, 0], ["Ir", "2g", 0, 0.5, 0.6253], ["Ge", "1c", 0.5, 0.5, 0.5], ["Ge", "2g", 0, 0.5, 0.8664], ["Si", "1d", 0, 0, 0.5]], "relaxed_in": "r²SCAN", "starting_structure": "a calculated one from the Alexandria database"}, "values": {"plasma_frequency_eV": 3.94, "rms_fermi_velocity_1e5_m_per_s": 4.76, "resistivity_times_mean_free_path_1e-16_ohm_m2": 16.2, "lowest_plasma_frequency_eV": 2.2, "highest_plasma_frequency_eV": 4.57, "resistivity_times_mean_free_path_along_best_axis_1e-16_ohm_m2": 12.3, "resistivity_times_mean_free_path_along_worst_axis_1e-16_ohm_m2": 44.8}, "ground_state": {"method": "r²SCAN", "program": "dft", "energy_above_hull_meV_per_atom": 29, "magnetic_order": "none"}, "notes_on_the_results": {"notes": ["The plasma frequency is 4.57 eV in the ab plane and 2.20 along c, with a root mean square of 3.94. On their own k-mesh, these sums have 0.46 states per eV and atom at the Fermi level.", "The resistivity times λ is 12.3 × 10⁻¹⁶ Ω m² in the ab plane and 44.8 along c, with a harmonic mean of 16.2."]}, "run_times": {"this_property": ["r²SCAN single point with band energies (10 atoms, 256 k-points, bands at 56 k-points): 23 s on 4 vCPUs (AMD EPYC).", "r²SCAN single point with band energies, 2 runs (10 atoms, 256 k-points): 12 s (bands at 126 k-points) and 31 s (bands at 320 k-points) on 16 vCPUs (AMD EPYC).", "BoltzTraP2, band interpolation and Boltzmann transport, 2 runs (10 atoms, 7 bands): 3 s (56 irreducible k-points) and 4 s (126 irreducible k-points) on 4 vCPUs (AMD EPYC).", "Together these used 13 vCPU-minutes."]}}